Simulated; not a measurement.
{"formula": "Na3SmBr6", "space_group": "R-3", "property": "Seebeck coefficient against doping and temperature", "of": {"carriers": "electrons"}, "method": {"name": "Boltzmann equation at a constant relaxation time, on r²SCAN's bands with spin–orbit coupling and without rVV10", "program": "VASP 6.6.1 and BoltzTraP2 26.3.1", "known_error": "In our only tests with gaps over 1 eV in r²SCAN, on three oxides and TiCoSb, whose gaps reach 2.2 eV, it fell short of all 14 measured coefficients, typically by a third."}, "notes": ["The bands are VASP's, with its own PAW files, since our DFT code can't give spin–orbit coupling with the PAW files that we made to hold 4f in the core. So their gap without the coupling can differ from the ground state's.", "BoltzTraP2 interpolated the bands from 66 k-points that symmetry leaves distinct, and misses further points near the edges by about 1 meV.", "Each mass is that of one parabolic band with as many electrons and the same conductivity or Seebeck coefficient.", "The values without an axis are for grains of all orientations side by side.", "While one sign of carrier conducts, the coefficient depends on how the relaxation time changes with energy, and not on its length. The second set of values has scattering in proportion to the density of states, which in doped crystals missed measurements by more, nearly always falling short, and sometimes had the wrong sign.", "Doping only moves the Fermi level in the static crystal's bands, which is crude at 10²¹ per cm³. Phonon drag and polarons are left out, and whether the crystal can be so doped or so heated isn't calculated.", "The remaining notes are on the crystal's structure and ground state.", "Sm is calculated as trivalent, with its 4f electrons held in the core, so their moment and levels are left out. Its PAW file is pslibrary's, regenerated with an added f projector that was set by agreement with VASP.", "Sm's empty 4f level may really lie below the conduction band, and narrow the gap.", "The gap in r²SCAN+rVV10 is usually too narrow, unless a real 4f level lies inside it."], "caution": "Some of these results are doubtful; see the notes after them.", "structure": {"cell": {"a": 7.297, "c": 20.157}, "sites": [["Na", "3a", 0, 0, 0], ["Na", "6c", 0, 0, 0.3116], ["Sm", "3b", 0, 0, 0.5], ["Br", "18f", 0.0137, 0.3646, 0.252]], "relaxed_in": "r²SCAN+rVV10", "starting_structure": "a calculated one from the Open Quantum Materials Database"}, "values": {"net_doping_per_cm3": [1e+18, 1e+19, 1e+20, 1e+21], "seebeck_coefficient_microvolt_per_K": {"300 K": [-744, -546, -348, -150], "600 K": [-787, -589, -390, -189], "900 K": [-808, -609, -411, -209]}, "seebeck_coefficient_with_scattering_by_density_of_states_microvolt_per_K": {"300 K": [-706, -508, -313, -134], "600 K": [-777, -578, -380, -183], "900 K": [-809, -613, -415, -217]}, "seebeck_coefficient_by_axis_microvolt_per_K": {"a": {"300 K": [-755, -556, -358, -158], "600 K": [-792, -594, -395, -193], "900 K": [-811, -612, -413, -212]}, "c": {"300 K": [-716, -517, -319, -121], "600 K": [-770, -571, -373, -173], "900 K": [-797, -598, -400, -200]}}, "conductivity_over_relaxation_time_1e18_per_ohm_m_s": {"300 K": [0.0043, 0.043, 0.43, 3.6], "600 K": [0.0025, 0.025, 0.25, 2.2], "900 K": [0.0017, 0.017, 0.17, 1.6]}, "conductivity_over_relaxation_time_by_axis_1e18_per_ohm_m_s": {"a": {"300 K": [0.0048, 0.048, 0.47, 4.2], "600 K": [0.003, 0.03, 0.29, 2.7], "900 K": [0.0021, 0.021, 0.21, 1.9]}, "c": {"300 K": [0.0034, 0.034, 0.33, 2.5], "600 K": [0.0016, 0.016, 0.16, 1.4], "900 K": [0.001, 0.01, 0.1, 0.92]}}, "fermi_level_above_the_conduction_band_bottom_eV": {"300 K": [-0.17, -0.11, -0.05, 0.01], "600 K": [-0.4, -0.28, -0.16, -0.03], "900 K": [-0.64, -0.46, -0.28, -0.09]}, "conductivity_mass_in_electron_masses": {"300 K": [6.5, 6.5, 6.6, 7.7], "600 K": [11, 11, 11, 13], "900 K": [16, 16, 16, 18]}, "seebeck_mass_in_electron_masses": {"300 K": [7.0, 7.0, 6.9, 6.1], "600 K": [4.9, 4.9, 4.8, 4.4], "900 K": [3.8, 3.8, 3.8, 3.5]}, "highest_power_factor_over_relaxation_time_1e10_W_per_m_K2_s": {"300 K": 8.8, "600 K": 8.0, "900 K": 6.9}, "doping_at_that_power_factor_per_cm3": {"300 K": 6e+20, "600 K": 9e+20, "900 K": 1e+21}, "seebeck_coefficient_at_that_power_factor_microvolt_per_K": {"300 K": -190, "600 K": -199, "900 K": -209}, "gap_of_these_bands_eV": 4.68}, "ground_state": {"method": "r²SCAN+rVV10", "program": "our DFT code", "energy_above_hull_meV_per_atom": 38, "magnetic_order_without_4f_moments": "none"}, "notes_on_the_results": {"notes": ["The electrons are so heavy that they may hop rather than move in bands, which the calculation assumes.", "The bands have a gap of 4.68 eV, against a gap of 4.87 eV without spin–orbit coupling. The 4f electrons of Sm are held in the core. That leaves out their moments, which would scatter the carriers, and their levels, which may lie in the gap and trap them.", "Within 0.3 eV of their bottom, the conduction bands have minima at the zone-boundary point k = (0.5, 0, 0.5) (3 valleys), at a point near k = (0.35, 0.32, 0.28) (2 valleys, 0.10 eV higher) and at a point near k = (0.65, −0.32, 0.17) (2 valleys, 0.26 eV higher). Here k is in the reciprocal axes of the conventional cell. Valleys with a barrier of under 15 meV between them count as one.", "The highest power factor is sought among the dopings of 10¹⁷ to 10²¹ per cm³ that give the coefficient the carriers' own sign, and leave the Fermi level within 0.5 eV of the gap. At 900 K it is still rising at one of those limits.", "The remaining notes are on the crystal's structure and ground state.", "Another structure of this formula, one built by analogy with a form of Na₃GdBr₆, in space group R3, lies 13 meV per atom below the crystal."]}, "run_times": {"this_property": ["VASP, r²SCAN single point, 2 runs (10 atoms): 68 s (16 k-points, light settings) and 2.6 min (4×4×4 k-mesh) on 4 vCPUs (AMD EPYC).", "VASP, r²SCAN single point with band energies (10 atoms, 50 k-points, bands at 102 k-points): 6.1 min on 16 vCPUs (AMD EPYC).", "VASP, r²SCAN+SOC single point with band energies, 2 runs (10 atoms, 50 k-points): 15 min (bands at 23 k-points) and 30 min (bands at 83 k-points) on 16 vCPUs (AMD EPYC).", "BoltzTraP2, band interpolation and Boltzmann transport (10 atoms, 14 bands, 66 irreducible k-points): 5 s on 4 vCPUs (Intel Xeon).", "BoltzTraP2, band interpolation and search for valleys (10 atoms, 14 bands, 66 irreducible k-points): 2 s on 4 vCPUs (Intel Xeon).", "Together these used 14 vCPU-hours."]}}